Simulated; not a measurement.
{"formula": "K2AgNpO6", "space_group": "I4/mmm", "property": "refractive index and optical absorption", "method": {"name": "r²SCAN by independent particles, moved to HSE06's gap, without excitons, local fields, phonons or spin–orbit coupling", "program": "dft", "known_error": "In our tests on 54 crystals with direct gaps over 1.2 eV, it missed the refractive index measured below the gap by 3% on average, while Abbe numbers were about a quarter too high, and absorption near the edge was often only half the measured."}, "notes": ["The onsets share the error of HSE06's gap. In our three tests on gaps that end in an empty f level, HSE06 without spin–orbit coupling lay 0 to 1.1 eV above the measured optical gap.", "Coordinates of k are in the reciprocal axes of the conventional cell.", "The remaining notes are on the crystal's structure and ground state.", "Where empty 5f levels set the gap, that in r²SCAN can be far narrower than a hybrid functional's, and we haven't tested it against measurement."], "caution": "Some of these results are doubtful; see the notes after them.", "values": {"refractive_index_at_long_wavelengths": 2.56, "electronic_permittivity": 6.58, "refractive_index_at_589_nm": 3.4, "refractive_index_at_589_nm_by_polarisation": {"across c": 3.88, "along c": 2.14}, "birefringence_at_long_wavelengths": 0.761, "birefringence_at_589_nm": 1.747, "abbe_number": null, "onset_of_direct_absorption_at_1_per_μm_eV": 2.11, "onset_above_band_gap_eV": 0.07, "onset_of_direct_absorption_at_10_per_μm_eV": 2.22, "direct_absorption_at_589_nm_per_μm": 0.59, "efficiency_of_an_ideal_solar_cell_0.5_μm_thick_by_direct_absorption_percent": 19.7}, "structure": {"cell": {"a": 5.736, "c": 9.188}, "sites": [["K", "4d", 0, 0.5, 0.25], ["Ag", "2a", 0, 0, 0], ["Np", "2b", 0, 0, 0.5], ["O", "4e", 0, 0, 0.297], ["O", "8h", 0.2454, 0.2454, 0]], "relaxed_in": "r²SCAN", "starting_structure": "a calculated one from the Alexandria database"}, "ground_state": {"method": "r²SCAN", "program": "dft", "energy_above_hull_meV_per_atom": 58, "magnetic_order": "none"}, "notes_on_the_results": {"notes": ["Every transition is moved up by 1.01 eV, which makes the least direct gap 2.04 eV, as in HSE06. That is also its band gap.", "The transition across r²SCAN's least direct gap, at the zone-boundary point k = (0.5, 0, 0.5), is forbidden or nearly so: its Kane energy 2|p|²/m is under 0.01 eV. No transition at that point up to 3.0 eV higher has a mean Kane energy of 1 eV.", "Some polarisation reaches 1 per μm at 2.11 eV, and at 2.28 eV all of them do, a spread of 0.17 eV. By axis, it is first reached at 2.11 eV across c and 2.28 eV along c.", "Up to 9 eV, the mean ε₂, smoothed by 0.1 eV, has peaks of 14 at 3.1 eV, 4.8 at 5.4 eV, 3.5 at 6.7 eV and 3.4 at 7.7 eV.", "Light of 589 nm lies above the direct gap, so the index there is the real part of a complex one, which we haven't tested and which can change fast with the wavelength. The mean index rises by 0.2346 from 656 to 486 nm, for an Abbe number of 10.3, which doesn't count, since the crystal absorbs at or near those wavelengths.", "Sunlight (AM1.5G) offers 13.7 mA/cm² above the band gap of 2.04 eV, of which a film 500 nm thick on a mirror, with no reflection at its front, absorbs 12.3. With only the radiative loss of a perfect absorber with that gap, a film's efficiency would be 19.7%.", "With an empty 5f shell, the real absorption can begin far under HSE06's gap. UO₃'s begins about 1 eV under it (Wei et al., Chem. Sci. 16, 6744, 2025), and uranyl salts absorb from 2.5 eV (Skrodzki et al., Sci. Rep. 8, 11629, 2018), though our HSE06 gives UO₂F₂ a gap of 5.0 eV. If p, d or f levels of Np form a band edge, spin–orbit coupling mixes them, which can brighten a weak or forbidden transition, though not one that parity forbids, and can shrink the spread between polarisations. r²SCAN misplaces the f levels of Np, so the transitions from or to them are unreliable.", "Spin–orbit coupling, which is left out, narrows the band gap by 0.08 eV, but hardly changes the least direct one."]}, "run_times": {"this_property": ["HSE06 single point with band energies (10 atoms, 5×5×5 k-mesh, bands at 4 k-points): 66 s on 16 vCPUs (Intel Xeon).", "r²SCAN single point with independent-particle optics, 2 runs (10 atoms, 200 k-points): 18 s (1 k-point for the optics, 26 empty bands) and 4.5 min (45 empty bands, k·p interpolation between the k-points) on 4 vCPUs (Intel Xeon).", "Together these used 37 vCPU-minutes."]}}